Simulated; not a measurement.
{"formula": "KAgFeBr5", "space_group": "C2/c", "property": "effective masses", "method": {"name": "r²SCAN+U+rVV10 without spin–orbit coupling or phonons, as the bare bands' conductivity masses, averaged over each edge's carriers at 300 K", "program": "The DFT code and BoltzTraP2 26.3.1"}, "notes": ["A carrier's mass is the harmonic mean over directions.", "The distance to the next band is the least at one k-point, among the states within 0.1 eV of the edge.", "The masses are averaged over magnetic domains.", "The moments are held in their order, which a real crystal may have lost at 300 K. Another order, even of nearly the same energy, can halve or double a heavy mass.", "These masses can depend strongly on the U, and with the same U two codes differed by a quarter in one of our tests. Real carriers in such a crystal may hop as small polarons, which are left out.", "The remaining notes are on the crystal's structure and ground state.", "In our tests on five chlorides and bromides, the gap in r²SCAN with a U was up to 1.5 eV too narrow.", "r²SCAN+U+rVV10 can choose the wrong magnetic order, or give one to a crystal that really has none."], "caution": "Some of these results are doubtful; see the notes after them.", "values": {"electron_mass_mₑ": 14, "electron_masses_by_direction_mₑ": {"along b": 9.7, "at 10° from [101]": 13, "at 8° from [10−1]": 25}, "electron_density_of_states_mass_mₑ": 10, "effective_density_of_conduction_states_at_300_K_per_cm3": 8.1e+20, "distance_to_the_next_conduction_band_of_its_spin_eV": 0.0, "hole_mass_mₑ": 2.6, "hole_masses_by_direction_mₑ": {"at 3° from c": 1.1, "along b": 7.0, "at 3° from the normal to the bc plane": 9.6}, "hole_density_of_states_mass_mₑ": 5.1, "effective_density_of_valence_states_at_300_K_per_cm3": 2.9e+20, "distance_to_the_next_valence_band_of_its_spin_eV": 0.02}, "structure": {"cell": {"a": 9.441, "b": 12.536, "c": 9.173, "beta": 111.28}, "sites": [["K", "4e", 0, 0.3442, 0.25], ["Ag", "4a", 0, 0, 0], ["Fe", "4e", 0, 0.6723, 0.25], ["Br", "4e", 0, 0.0886, 0.25], ["Br", "8f", 0.1304, 0.2197, 0.6301], ["Br", "8f", 0.1694, 0.4353, 0.9497]], "relaxed_in": "r²SCAN+U+rVV10 (U = 2.5 eV on Fe)", "starting_structure": "a calculated one from the Alexandria database"}, "ground_state": {"method": "r²SCAN+U+rVV10", "program": "dft", "energy_above_hull_meV_per_atom": 36, "magnetic_order": "antiferromagnetic"}, "notes_on_the_results": {"notes": ["Two bands of one spin meet at the conduction bottom, to within 5 meV.", "The gap of these bands, 0.88 eV, is well under HSE06's, 1.71, but HSE06 can overstate the gaps of such compounds, so either may be the nearer.", "The magnetic cell is twice as large as the crystal's primitive cell. That folds the bands, so the next band can be the same one, brought from another wavevector."], "on_the_method": {"known_error": "We have no test on magnets or on bands as narrow as its electrons', whose masses depend strongly on the functional and the U, and whose real carriers often hop as small polarons."}}, "run_times": {"this_property": ["r²SCAN+U+rVV10 single point with band energies, 10 runs (32 atoms, 48 k-points, spin-polarised): from 94 s (bands at 1 k-point) to 7.8 min (bands at 160 k-points) on 16 vCPUs, summing to 32 min.", "BoltzTraP2, band interpolation and Boltzmann transport (32 atoms, 26 bands, 524 irreducible k-points): 9 s on 4 vCPUs (AMD EPYC).", "Together these used 8.6 vCPU-hours."]}}